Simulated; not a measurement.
{"formula": "SrCaGa4", "space_group": "Imm2", "property": "orbital make-up of the electronic states", "method": {"name": "r²SCAN, with Löwdin's projections of the states", "program": "our DFT code", "known_error": "In our tests on 61 crystals, our DFT code and VASP agreed within 0.05 eV on a centre and 1 point on a share nine times in ten, but another choice of orbitals often changes a share by 10 to 60% of itself, and typically moves a centre by 0.1 eV, or by 0.3 for an early metal's d and 0.7 for a metal's p."}, "notes": ["Our DFT code projects the states on free atoms' orbitals, made orthogonal by Löwdin's method, and our own script averages over energy, so counts and shares are approximate.", "A shell's centre is the mean energy of the middle 80% of its filled states, over all its element's atoms, and its marks are the means around their 10% and 90% points. Its count includes its share of the bonds, so a formally empty shell has one too.", "Energies are from the Fermi level, and states are counted down to −17 eV. A shell may have gaps between its marks, so its centre is a mean and needn't be a level. Weight in a distant band can pull a mark far out, and the centre too.", "Densities of states are of both spins, and are converged to about 5%, except beside narrow peaks and in dips. Those at the Fermi level are averaged over about 0.1 eV, so beside a steep edge they take in its tail.", "The rest of the states lies in shells that aren't named, such as most elements' outer s, or in no orbital, as between the atoms. Most metals' empty p shells aren't projected on, so their neighbours' counts and shares take in part of that weight.", "The empty d shells of Sr and Ca are projected on for the shares, and not for the counts.", "The d shells of Sr and Ca are wide enough to take in part of the neighbours' states, so their weight at the Fermi level can be too high."], "structure": {"cell": {"a": 4.622, "b": 7.594, "c": 7.6}, "sites": [["Sr", "2a", 0, 0, 0], ["Ca", "2b", 0, 0.5, 0.0906], ["Ga", "4d", 0, 0.1839, 0.3951], ["Ga", "4d", 0, 0.318, 0.7154]], "relaxed_in": "r²SCAN", "starting_structure": "a calculated one from the Alexandria database"}, "values": {"filled_shells": {"Ga 4s": {"electrons_per_atom": 1.2, "centre_eV": -6.77, "lower_mark_eV": -9.3, "upper_mark_eV": -3.0}, "Ga 4p": {"electrons_per_atom": 2.5, "centre_eV": -2.95, "lower_mark_eV": -7.3, "upper_mark_eV": -0.9}}, "states_at_the_fermi_level_per_eV_per_atom": 0.17, "mean_states_per_eV_per_atom_in_ranges_from_the_fermi_level": {"−1.5 to 0 eV": 0.32, "−0.3 to 0 eV": 0.16, "0 to 0.3 eV": 0.23, "0 to 1.5 eV": 0.5}, "shares_at_the_fermi_level_percent": {"Ga 4p": 54, "Ga 4s": 13, "Sr 4d": 13, "Ca 3d": 13, "the rest": 7}, "states_at_the_fermi_level_per_eV_per_atom_of_its_element": {"Sr 4d": 0.13, "Ca 3d": 0.13, "Ga 4s": 0.034, "Ga 4p": 0.14}}, "ground_state": {"method": "r²SCAN", "program": "our DFT code", "energy_above_hull_meV_per_atom": 43, "magnetic_order": "none"}, "notes_on_the_results": {"notes": ["Within 1.5 eV of the Fermi level the density of states, per eV and atom and averaged over about 0.1 eV, is highest (0.68) at the upper end of that range. Within 1.5 eV of the Fermi level it is lowest (0.16) at −0.15 eV."]}, "run_times": {"this_property": ["Our DFT code, r²SCAN single point with density of states, 2 runs (6 atoms, 9×9×9 k-mesh, 17×17×17 k-mesh for the density of states): 47 to 51 s each on 16 vCPUs (AMD EPYC).", "Of these, the runs added for the analysis of the shells (methods run: r²SCAN) used 14 vCPU-minutes.", "Of these, the runs added for the analysis of the Fermi level (methods run: r²SCAN) used 13 vCPU-minutes.", "A calculation may also rest on runs that weren't added for it."]}}